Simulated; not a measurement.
{"layers_of": "chd", "formula": "C6H8", "series": "Only the coverage changes.", "abbreviations": {"chd": "1,3-cyclohexadiene, C6H8"}, "face": "Ru(10-15)", "about": "Part of a network of reactions for the thermal atomic layer deposition of Ru on itself. The slab was cut from the crystal at rev-vdW-DF2's lattice (a = 2.711, c = 4.276 Å), and is 7.2 Å thick, with its lowest 50% of atoms held. It has narrow (0001) terraces, between steps of both close-packed sorts. In rev-vdW-DF2's tests of this slab with Cl, CO and an adatom, a finer k-mesh than the energies' moved an energy of adsorption by up to 0.01 eV (0.6%), a wider cell (where the site was the same) by 0.01 eV (0.6%), and more held layers by 0.13 eV (7.0%), where the percentages are of those energies' mean size.", "method": "Plane-wave PAW DFT in our DFT code. rev-vdW-DF2 made the structures and vibrations, from starts that learned potentials proposed, and r²SCAN+rVV10, optB88-vdW and RPBE are single points on those structures. optB88-vdW is close kin to rev-vdW-DF2, so their agreement shows little. RPBE has no dispersion, so it binds large fragments too weakly, to the slab and to each other. A star marks what is adsorbed. Energies are electronic, with no zero-point energy unless they say so. PET-MAD ran with D3 dispersion. The slab is Ru80, with its lowest 40 atoms held, in a cell of 1.35 nm² by 25 Å, with a dipole correction. Its k-mesh is 2×2 shifted for structures and 3×3 for energies, which are extrapolated from a Gaussian smearing of 0.2 eV. Each energy had a search for lower electronic states. rev-vdW-DF2's also tested for a magnet, and the other methods have spin only where it found one. Each layer is the lowest that was found with every copy whole and touching the slab, and with no atom of the slab over about 1.8 Å from its site. It has to repeat with the cell, so an order that doesn't fit is missed. Copies may not come within bonding distance, of about 1.25 single bonds, except by metal, Si or B atoms, or as bare P. Nothing here tests a layer against breaking up, or against a compound of the film. The cell holds only a few copies, and some counts can't pack evenly in it. So where the binding jumps, and by how much, depends on the cell as well as on the ligand. ", "known_errors": ["Against 9 binding energies of H, O and small molecules on Ru, Rh and Ir, derived from measurements, the mean absolute error was 0.33 eV (29% of the mean size) in rev-vdW-DF2, 0.49 (43%) in r²SCAN+rVV10, 0.33 (29%) in optB88-vdW and 0.29 (25%) in RPBE. In rev-vdW-DF2, all of them were too strong. RPBE's error is mostly that of NH₃ and two alkanes, which it binds too weakly or not at all. In rev-vdW-DF2, 7 differences between them of over 0.2 eV (0.61 on average) were 25% off, and 100% had the right sign. So rev-vdW-DF2 missed our pass mark (0.2 eV and 25%, with differences under 50% off and 85% right in sign). Trends between faces are barely tested. No measured case had a halogen, a precursor or a large ligand, or was on Mo or a compound.", "Against the 7 densest layers seen in vacuum on Ru and Rh, the mean absolute error was 0.10 of a layer (17% of the mean size) in rev-vdW-DF2, 0.14 (23%) in r²SCAN+rVV10, 0.10 (17%) in optB88-vdW and 0.08 (14%) in RPBE. Ours end where one more molecule binds by under 30 kT, partly at assumed temperatures, and Cl's and Br's were 56% and 31% too dense in rev-vdW-DF2, though slow sticking may limit the measured ones. Against 2 measured falls of binding with coverage on Ru, the mean absolute error was 0.18 eV (41% of the mean size) in rev-vdW-DF2, 0.15 (34%) in r²SCAN+rVV10, 0.18 (40%) in optB88-vdW and 0.07 (16%) in RPBE. So rev-vdW-DF2 met our pass mark (20% in the layers, and 0.2 eV and 50% in the falls). No measured case was of a large ligand, or on Mo or a compound.", "For 42 random fragments and faces, a search twice as long from another seed differed by 0.010 eV a copy on average over 216 counts (4% of their mean change with coverage), and 0.24 at worst, where no atom of the slab had moved by over 0.8 Å. Where one had, it was 0.037 eV a copy on average over 69 counts (11% of their mean change with coverage), and 0.23 at worst.", "In 54 random cases with no spin in the narrower cells, VASP's r²SCAN+rVV10 gave the changes in a copy's mean energy with coverage within 0.011 eV of this program's on average (2.4% of their mean size), and 0.05 eV at worst."], "search": "At each count the learned potential PET-MAD began 80 to 96 relaxations, of ordered and random arrangements and of changes to the lowest. Another learned potential also ranked the lowest, with short anneals. DFT relaxed up to 5 of each count, and a lower one may exist.", "reaction": "chd(g) → chd*", "how_to_read": "A further copy's energy is the mean for those added since the row before. Structures have z from the clean slab's highest atom, and leave out H. Distances between copies leave out H.", "clean_face_in_rev-vdW-DF2": {"sides_Å": [[12.57, 0.0], [-1.17, 10.78]], "repeats_of_its_smallest_cell": 4, "work_function_eV": 4.87, "highest_atoms_Å": "Ru 11.09 9.38 -2.29; Ru 11.38 6.69 -2.30; Ru 11.67 3.99 -2.30; Ru 11.97 1.30 -2.30; Ru 3.05 8.51 -1.58; Ru 3.34 5.82 -1.58; Ru 3.63 3.12 -1.58; Ru 3.93 0.43 -1.58; Ru 9.04 7.80 -1.49; Ru 9.34 5.10 -1.49; Ru 9.63 2.41 -1.49; Ru 8.75 10.49 -1.49; Ru 0.99 6.92 -0.91; Ru 1.29 4.23 -0.91; Ru 1.58 1.53 -0.91; Ru 0.70 9.62 -0.91; Ru 6.67 8.90 -0.76; Ru 6.97 6.21 -0.76; Ru 7.26 3.52 -0.76; Ru 7.55 0.82 -0.76; Ru 11.30 8.04 -0.15; Ru 11.60 5.35 -0.15; Ru 11.89 2.65 -0.15; Ru 11.01 10.74 -0.15; Ru 4.74 7.33 0.00; Ru 5.03 4.64 0.00; Ru 5.32 1.94 0.00; Ru 4.44 10.03 0.00"}, "layers": [{"copies": 1, "per_nm²": 0.7, "each_further_copy_eV": {"rev-vdW-DF2": -3.05, "r²SCAN+rVV10": -3.44, "optB88-vdW": -2.96, "RPBE": -1.6, "range": "1.84 eV, 67% of their mean size (0.48 eV without RPBE)", "signs": "agree"}, "in_rev-vdW-DF2": {"copies_by_their_bonds": {"C to 1 Ru (×4)": 1}, "bonds_to_the_slab_Å": {"C–Ru": "2.19 to 2.25"}, "mean_bader_charge_e": -0.26, "work_function_eV": 4.37, "largest_move_of_a_slab_atom_Å": 0.05, "structure_Å": "C 10.45 8.66 1.88; C 10.54 10.11 1.96; C 11.81 10.75 1.96; C 13.09 9.95 2.10; C 12.87 8.52 2.60; C 11.62 7.86 2.04"}}, {"copies": 2, "per_nm²": 1.5, "each_further_copy_eV": {"rev-vdW-DF2": -2.64, "r²SCAN+rVV10": -2.98, "optB88-vdW": -2.58, "RPBE": -1.2, "range": "1.78 eV, 76% of their mean size (0.40 eV without RPBE)", "signs": "agree"}, "mean_of_all_copies_eV": {"rev-vdW-DF2": -2.84, "r²SCAN+rVV10": -3.21, "optB88-vdW": -2.77, "RPBE": -1.4}, "in_rev-vdW-DF2": {"copies_by_their_bonds": {"C to 1 Ru (×4)": 1, "C to 1 Ru (×4); H to 1 Ru": 1}, "bonds_to_the_slab_Å": {"C–Ru": "2.18 to 2.25", "H–Ru": "1.98"}, "to_the_nearest_other_copy_Å": "4.59", "mean_bader_charge_e": -0.3, "work_function_eV": 3.96, "largest_move_of_a_slab_atom_Å": 0.11, "structure_Å": "C -0.99 0.46 1.96; C -1.40 1.85 1.87; C -0.43 2.89 2.04; C 0.92 2.53 2.63; C 1.46 1.18 2.13; C 0.39 0.12 1.96; C 4.58 5.25 2.15; C 4.19 6.65 2.09; C 5.18 7.68 2.18; C 6.56 7.29 2.65; C 7.04 5.93 2.12; C 5.95 4.87 2.07"}}, {"copies": 3, "per_nm²": 2.2, "each_further_copy_eV": {"rev-vdW-DF2": -2.19, "r²SCAN+rVV10": -2.49, "optB88-vdW": -2.17, "RPBE": -0.02, "range": "2.47 eV, 144% of their mean size (0.32 eV without RPBE)", "signs": "too near zero to tell"}, "mean_of_all_copies_eV": {"rev-vdW-DF2": -2.63, "r²SCAN+rVV10": -2.97, "optB88-vdW": -2.57, "RPBE": -0.94}, "in_rev-vdW-DF2": {"copies_by_their_bonds": {"C to 1 Ru (×4)": 2, "C to 1 Ru (×3); C to 2 Ru": 1}, "bonds_to_the_slab_Å": {"C–Ru": "2.14 to 2.47"}, "to_the_nearest_other_copy_Å": "3.33 to 3.44", "mean_bader_charge_e": -0.39, "work_function_eV": 3.89, "largest_move_of_a_slab_atom_Å": 0.11, "structure_Å": "C 5.46 2.60 2.18; C 5.42 4.06 2.19; C 4.19 4.76 2.10; C 2.86 4.05 2.17; C 2.91 2.51 2.24; C 4.25 1.86 2.04; C 12.02 4.90 2.03; C 12.04 3.45 2.07; C 10.84 2.70 1.91; C 9.48 3.36 2.01; C 9.50 4.88 2.29; C 10.78 5.59 1.93; C 5.01 8.71 2.04; C 6.05 7.76 1.73; C 7.33 8.36 1.27; C 7.76 9.57 2.08; C 6.69 10.66 2.10; C 5.27 10.14 2.00"}}, {"copies": 4, "per_nm²": 3.0, "each_further_copy_eV": {"rev-vdW-DF2": -2.1, "r²SCAN+rVV10": -2.43, "optB88-vdW": -2.06, "RPBE": 0.09, "range": "2.52 eV, 151% of their mean size (0.37 eV without RPBE)", "signs": "differ, but only by RPBE's"}, "mean_of_all_copies_eV": {"rev-vdW-DF2": -2.49, "r²SCAN+rVV10": -2.83, "optB88-vdW": -2.44, "RPBE": -0.68}, "in_rev-vdW-DF2": {"copies_by_their_bonds": {"C to 1 Ru (×4)": 3, "C to 1 Ru (×3); C to 2 Ru": 1}, "bonds_to_the_slab_Å": {"C–Ru": "2.14 to 2.51"}, "to_the_nearest_other_copy_Å": "3.36 to 3.42", "mean_bader_charge_e": -0.43, "work_function_eV": 3.82, "largest_move_of_a_slab_atom_Å": 0.12, "structure_Å": "C 11.35 8.53 2.07; C 11.38 9.98 2.04; C 10.17 10.72 1.95; C 8.85 10.06 2.25; C 8.78 8.55 1.96; C 10.12 7.85 1.84; C 5.09 9.48 2.12; C 4.98 8.03 2.18; C 3.70 7.41 2.11; C 2.42 8.23 2.24; C 2.64 9.68 2.68; C 3.93 10.30 2.21; C 0.96 5.18 1.44; C -0.38 4.81 1.83; C -0.58 3.34 1.96; C 0.59 2.72 2.73; C 1.90 2.86 1.96; C 1.99 4.20 1.24; C 5.67 3.27 2.04; C 6.76 2.40 1.70; C 8.00 3.06 1.25; C 8.35 4.29 2.08; C 7.22 5.31 2.12; C 5.83 4.71 2.02"}}, {"copies": 5, "per_nm²": 3.7, "each_further_copy_eV": {"rev-vdW-DF2": 1.15, "r²SCAN+rVV10": 0.88, "optB88-vdW": 1.41, "RPBE": 3.26, "range": "2.38 eV, 142% of their mean size (0.53 eV without RPBE)", "signs": "agree"}, "mean_of_all_copies_eV": {"rev-vdW-DF2": -1.77, "r²SCAN+rVV10": -2.09, "optB88-vdW": -1.67, "RPBE": 0.1}, "in_rev-vdW-DF2": {"copies_by_their_bonds": {"C to 1 Ru (×4)": 2, "C to 1 Ru; C to 2 Ru; H to 1 Ru": 1, "C to 1 Ru (×4); C to 2 Ru; H to 1 Ru": 1, "C to 1 Ru (×3); C to 2 Ru": 1}, "bonds_to_the_slab_Å": {"C–Ru": "2.11 to 2.46", "H–Ru": "1.84 to 1.87"}, "to_the_nearest_other_copy_Å": "3.15 to 3.20", "mean_bader_charge_e": -0.46, "work_function_eV": 3.4, "largest_move_of_a_slab_atom_Å": 0.22, "structure_Å": "C 0.97 10.99 1.23; C -0.31 11.55 1.59; C -1.30 10.64 2.12; C -0.70 9.54 2.98; C 0.36 8.73 2.24; C 1.23 9.59 1.34; C 10.84 2.34 3.23; C 10.89 3.04 1.95; C 11.87 4.09 1.77; C 12.96 4.20 2.83; C 12.40 4.00 4.24; C 11.50 2.80 4.32; C 2.98 6.44 1.41; C 3.11 5.00 1.31; C 4.03 4.28 2.13; C 4.57 4.95 3.38; C 4.69 6.49 3.33; C 3.84 7.18 2.26; C 7.57 1.99 1.32; C 6.21 1.96 1.84; C 5.56 0.65 1.95; C 6.43 -0.53 2.30; C 7.90 -0.16 2.48; C 8.37 0.80 1.41; C 8.30 8.13 0.77; C 7.21 7.24 1.20; C 7.50 5.86 1.47; C 8.91 5.54 1.90; C 9.61 6.80 2.42; C 9.64 7.91 1.38"}}], "denser_layers": "The search stopped once further copies bound over 3.5 eV more weakly than a lone one on PET-MAD. Beyond 4 in the cell further copies are unbound against chd(g) in every method, so those rows are forced packings. A real layer may saturate well before that.", "lower_structures": ["In rev-vdW-DF2, with 3 in the cell, a start in which a copy broke up ended 0.37 eV a cell lower, so that layer is at best metastable."], "whether_the_methods_agree_on_further_copies": {"margin_eV": 0.05, "on_each_member's_sign": {"agree": 3, "disagree": 1, "too_close_to_tell": 1}, "on_each_pair's_order": {"agree": 10, "disagree": 0}}, "run_times": ["a search for a fragment's layers with the learned potential PET-MAD (150 atoms): 2,612 s on 16 vCPUs (AMD EPYC).", "anneals by molecular dynamics, and relaxations with a learned potential, and not DFT, 5 runs (94 to 150 atoms): 105 to 144 s each on one shared H100.", "relaxations with a learned potential, and not DFT, 5 runs (94 to 150 atoms): 2 to 3 s each on one shared H100.", "rev-vdW-DF2 relaxation of a slab in our DFT code, 23 runs (80 to 150 atoms): 45 to 804 s each on 16 vCPUs (AMD EPYC, Intel Xeon).", "rev-vdW-DF2 single point on a slab in our DFT code, with a search for lower electronic states, 7 runs (80 to 150 atoms): 31 to 807 s each on 16 vCPUs (AMD EPYC).", "r²SCAN+rVV10 single point on a slab in our DFT code, with a search for lower electronic states, 6 runs (80 to 150 atoms): 170 to 425 s each on 16 vCPUs (AMD EPYC).", "optB88-vdW single point on a slab in our DFT code, with a search for lower electronic states, 6 runs (80 to 150 atoms): 45 to 153 s each on 16 vCPUs (AMD EPYC).", "RPBE single point on a slab in our DFT code, with a search for lower electronic states, 6 runs (80 to 150 atoms): 39 to 151 s each on 16 vCPUs (AMD EPYC, Intel Xeon)."]}